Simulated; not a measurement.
{"formula": "Y2MgS4", "space_group": "Pnma", "property": "effective masses", "method": {"name": "r²SCAN without spin–orbit coupling or phonons, as the bare bands' conductivity masses, averaged over each edge's carriers at 300 K", "program": "The DFT code and BoltzTraP2 26.3.1", "known_error": "In our tests against HSE06 with spin–orbit coupling, r²SCAN's mean masses were 8% off for the electrons of 12 semiconductors and 13% off for the holes of nine, which were mostly too light."}, "notes": ["A carrier's mass is the harmonic mean over directions.", "The distance to the next band is the least at one k-point, among the states within 0.1 eV of the edge.", "The remaining notes are on the crystal's structure and ground state.", "The gap in r²SCAN is typically 20 to 30% too narrow, by our tests."], "caution": "The crystal's structure or ground state is in some doubt; see the notes after the results.", "structure": {"cell": {"a": 13.47, "b": 7.884, "c": 6.515}, "sites": [["Y", "4a", 0, 0, 0], ["Y", "4c", 0.2312, 0.25, 0.4924], ["Mg", "4c", 0.404, 0.25, 0.9204], ["S", "4c", 0.0692, 0.25, 0.7439], ["S", "4c", 0.4096, 0.25, 0.2864], ["S", "8d", 0.1701, 0.5099, 0.237]], "relaxed_in": "r²SCAN", "starting_structure": "a calculated one from the Materials Project"}, "values": {"electron_mass_mₑ": 0.71, "electron_masses_by_direction_mₑ": {"along b": 0.34, "along a": 1.3, "along c": 2.0}, "electron_density_of_states_mass_mₑ": 0.93, "effective_density_of_conduction_states_at_300_K_per_cm3": 2.2e+19, "conduction_bottom_at": "Γ", "distance_to_the_next_conduction_band_eV": 0.03, "hole_mass_mₑ": 0.79, "hole_masses_by_direction_mₑ": {"along a": 0.44, "along b": 1.1, "along c": 1.6}, "hole_density_of_states_mass_mₑ": 0.85, "effective_density_of_valence_states_at_300_K_per_cm3": 2e+19, "valence_top_at": "Γ", "distance_to_the_next_valence_band_eV": 0.04}, "ground_state": {"method": "r²SCAN", "program": "dft", "energy_above_hull_meV_per_atom": 23, "magnetic_order": "none"}, "notes_on_the_results": {"notes": ["The remaining notes are on the crystal's structure and ground state.", "Another structure of this formula, one from the Materials Project in space group Fd-3m, lies 12 meV per atom below the crystal."]}, "run_times": {"this_property": ["r²SCAN single point with band energies, 6 runs (28 atoms, 18 k-points): from 11 s (bands at 24 k-points) to 66 s (bands at 320 k-points) on 16 vCPUs (AMD EPYC), summing to 4.0 min.", "BoltzTraP2, band interpolation and Boltzmann transport (28 atoms, 10 bands, 536 irreducible k-points): 11 s on 4 vCPUs (AMD EPYC).", "Together these used 65 vCPU-minutes."]}}